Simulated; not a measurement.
{"material": "amorphous Ta₀.₉La₀.₁O₁.₇₅N₀.₄₄ on 4H-SiC", "family": "amorphous insulators on GaN and silicon carbide", "design": {"channel": "4H-SiC", "host": "Ta", "guest": "La", "share": 0.1, "nitrogen": 0.2}, "what": "one periodic stack of amorphous Ta₀.₉La₀.₁O₁.₇₅N₀.₄₄ and 4H-SiC(0001), with two interfaces", "formula": "La3Ta26C120H24N15O59Si120", "method": "Quenched from the melt with the learned potential PET-MAD, and partly relaxed in r²SCAN with the channel's inner planes held. The barriers use this stack's line-up, HSE06 edges for the channel, and dielectric-dependent PBE0 edges for the vibrating glass. The channel is two mirrored halves, whose backs are capped with hydrogen and face each other across a gap.", "check_against_measurements": {"summary": "Barriers for holes were compared with 18 photoemission values from three groups, mostly of simple oxides on GaN. A change of insulator within one group's values was 0.63 eV off, against 1.03 eV for predicting no change, but among the metal oxides alone it was hardly better than predicting no change. Barriers for electrons failed the same check (1.6 eV off, no better than no change), and oxynitrides, the interface's own dipole and the other properties are unchecked.", "properties": {"barrier for holes": {"bar": "missed, with an error in a change of 0.63 eV, where 0.5 was allowed and predicting no change gives 1.03", "least_change_taken_as_resolved": "0.65 eV"}}, "failed": {"barrier for electrons": "an error in a change of 1.63 eV, against a bar of 0.50 and 1.60 for predicting no change"}}, "known_limit": "Against 12 measured cases on GaN and SiC, ten of this method's conduction edges were within about 0.8 eV, as often high as low. MgO's was about 3 eV too low, and that of an oxide of Al and Ti 1.5 eV too high. So a change in the barrier for electrons between insulators was no better than predicting none.", "caveats": ["By our own rule, a cell is partly crystallised if its cations' strongest Bragg peak is over half a perfect crystal's. Glassy ones have 0.15 to 0.4 of it, and some lie between.", "The hybrid's gaps of these glasses can miss those of real films by about 2 eV either way. Silica's is 9.9 eV against a measured 8.9 (Afanas'ev and Stesmans, 2000), and MgO's barriers on GaN are 2.3 eV for holes and 0.1 for electrons, against a measured 1.2 and 2.8 (Supardan and colleagues, 2019)."], "quench_ps": 13.8, "partly_crystallised": false, "strongest_bragg_peak_of_the_cations": 0.284, "barriers_ev": {"electrons": -0.108, "holes": 1.36}, "r2scan_gap_at_one_k_point_ev": 2.443, "largest_force_left_ev_angstrom": 0.121, "structure_from_learned_potential": {"lattice_angstrom": [[9.228, 5.328, 0.0], [-9.228, 5.328, 0.0], [0.0, 0.0, 44.449]], "sites_fractional": [["Si", 0.0015, 0.5031, 0.6185], ["Si", 0.1699, 0.8373, 0.6175], ["Si", 0.0011, 0.0015, 0.6157], ["Si", 0.1739, 0.3438, 0.6144], ["Si", 0.3395, 0.6731, 0.6164], ["Si", 0.3355, 0.1714, 0.6158], ["Si", 0.5025, 0.505, 0.615], ["Si", 0.6684, 0.837, 0.6165], ["Si", 0.5019, 0.002, 0.6164], ["Si", 0.6598, 0.3332, 0.6205], ["Si", 0.836, 0.6683, 0.6178], ["Si", 0.8412, 0.1731, 0.6165], ["C", 0.1686, 0.6691, 0.6037], ["C", 0.3356, 0.0037, 0.6025], ["C", 0.1684, 0.1711, 0.6024], ["C", 0.3385, 0.5076, 0.6008], ["C", 0.5029, 0.8375, 0.6017], ["C", 0.5011, 0.3364, 0.6023], ["C", 0.6708, 0.6703, 0.6023], ["C", 0.8356, 0.0042, 0.6021], ["C", 0.6699, 0.1715, 0.6044], ["C", 0.8316, 0.4983, 0.6047], ["C", 0.0026, 0.8344, 0.6021], ["C", 0.0042, 0.3401, 0.6021], ["Si", 0.1665, 0.6668, 0.5606], ["Si", 0.3333, 0.0003, 0.56], ["Si", 0.1668, 0.1671, 0.5598], ["Si", 0.3343, 0.5016, 0.5592], ["Si", 0.5004, 0.8339, 0.5597], ["Si", 0.5007, 0.3338, 0.56], ["Si", 0.6678, 0.6675, 0.56], ["Si", 0.8334, 0.0006, 0.5599], ["Si", 0.6673, 0.168, 0.5608], ["Si", 0.8325, 0.4991, 0.5611], ["Si", 0.0002, 0.833, 0.56], ["Si", 0.0005, 0.3349, 0.5598], ["C", 0.1667, 0.5, 0.5458], ["C", 0.3333, 0.8333, 0.5458], ["C", 0.1667, 1.0, 0.5458], ["C", 0.3333, 0.3333, 0.5458], ["C", 0.5, 0.6667, 0.5458], ["C", 0.5, 0.1667, 0.5458], ["C", 0.6667, 0.5, 0.5458], ["C", 0.8333, 0.8333, 0.5458], ["C", 0.6667, 1.0, 0.5458], ["C", 0.8333, 0.3333, 0.5458], ["C", 0.0, 0.6667, 0.5458], ["C", 0.0, 0.1667, 0.5458], ["Si", 0.1667, 0.5, 0.5032], ["Si", 0.3333, 0.8333, 0.5032], ["Si", 0.1667, 1.0, 0.5032], ["Si", 0.3333, 0.3333, 0.5032], ["Si", 0.5, 0.6667, 0.5032], ["Si", 0.5, 0.1667, 0.5032], ["Si", 0.6667, 0.5, 0.5032], ["Si", 0.8333, 0.8333, 0.5032], ["Si", 0.6667, 1.0, 0.5032], ["Si", 0.8333, 0.3333, 0.5032], ["Si", 0.0, 0.6667, 0.5032], ["Si", 0.0, 0.1667, 0.5032], ["C", 0.1667, 0.6667, 0.4891], ["C", 0.3333, 0.0, 0.4891], ["C", 0.1667, 0.1667, 0.4891], ["C", 0.3333, 0.5, 0.4891], ["C", 0.5, 0.8333, 0.4891], ["C", 0.5, 0.3333, 0.4891], ["C", 0.6667, 0.6667, 0.4891], ["C", 0.8333, 0.0, 0.4891], ["C", 0.6667, 0.1667, 0.4891], ["C", 0.8333, 0.5, 0.4891], ["C", 0.0, 0.8333, 0.4891], ["C", 0.0, 0.3333, 0.4891], ["Si", 0.1667, 0.6667, 0.4466], ["Si", 0.3333, 0.0, 0.4466], ["Si", 0.1667, 0.1667, 0.4466], ["Si", 0.3333, 0.5, 0.4466], ["Si", 0.5, 0.8333, 0.4466], ["Si", 0.5, 0.3333, 0.4466], ["Si", 0.6667, 0.6667, 0.4466], ["Si", 0.8333, 0.0, 0.4466], ["Si", 0.6667, 0.1667, 0.4466], ["Si", 0.8333, 0.5, 0.4466], ["Si", 0.0, 0.8333, 0.4466], ["Si", 0.0, 0.3333, 0.4466], ["C", 1.0, 0.5, 0.4326], ["C", 0.1667, 0.8333, 0.4326], ["C", 0.0, 0.0, 0.4326], ["C", 0.1667, 0.3333, 0.4326], ["C", 0.3333, 0.6667, 0.4326], ["C", 0.3333, 0.1667, 0.4326], ["C", 0.5, 0.5, 0.4326], ["C", 0.6667, 0.8333, 0.4326], ["C", 0.5, 1.0, 0.4326], ["C", 0.6667, 0.3333, 0.4326], ["C", 0.8333, 0.6667, 0.4326], ["C", 0.8333, 0.1667, 0.4326], ["Si", 1.0, 0.5, 0.39], ["Si", 0.1667, 0.8333, 0.39], ["Si", 0.0, 0.0, 0.39], ["Si", 0.1667, 0.3333, 0.39], ["Si", 0.3333, 0.6667, 0.39], ["Si", 0.3333, 0.1667, 0.39], ["Si", 0.5, 0.5, 0.39], ["Si", 0.6667, 0.8333, 0.39], ["Si", 0.5, 1.0, 0.39], ["Si", 0.6667, 0.3333, 0.39], ["Si", 0.8333, 0.6667, 0.39], ["Si", 0.8333, 0.1667, 0.39], ["C", 0.1667, 0.6667, 0.3758], ["C", 0.3333, 0.0, 0.3758], ["C", 0.1667, 0.1667, 0.3758], ["C", 0.3333, 0.5, 0.3758], ["C", 0.5, 0.8333, 0.3758], ["C", 0.5, 0.3333, 0.3758], ["C", 0.6667, 0.6667, 0.3758], ["C", 0.8333, 0.0, 0.3758], ["C", 0.6667, 0.1667, 0.3758], ["C", 0.8333, 0.5, 0.3758], ["C", 0.0, 0.8333, 0.3758], ["C", 0.0, 0.3333, 0.3758], ["H", 0.1667, 0.6667, 0.3517], ["H", 0.3333, 0.0, 0.3517], ["H", 0.1667, 0.1667, 0.3517], ["H", 0.3333, 0.5, 0.3517], ["H", 0.5, 0.8333, 0.3517], ["H", 0.5, 0.3333, 0.3517], ["H", 0.6667, 0.6667, 0.3517], ["H", 0.8333, 0.0, 0.3517], ["H", 0.6667, 0.1667, 0.3517], ["H", 0.8333, 0.5, 0.3517], ["H", 0.0, 0.8333, 0.3517], ["H", 0.0, 0.3333, 0.3517], ["Si", 0.9974, 0.4989, 0.0004], ["Si", 0.164, 0.8329, 0.9996], ["Si", 0.997, 0.9991, 0.0], ["Si", 0.1676, 0.3366, 0.0006], ["Si", 0.3341, 0.6668, 0.9983], ["Si", 0.3333, 0.1664, 0.9973], ["Si", 0.4982, 0.501, 0.9999], ["Si", 0.6662, 0.8369, 0.9994], ["Si", 0.4978, 0.9994, 0.9986], ["Si", 0.6657, 0.3328, 0.0009], ["Si", 0.8337, 0.6677, 0.0005], ["Si", 0.8357, 0.1664, 0.0006], ["C", 0.1665, 0.6662, 0.0128], ["C", 0.3318, 0.0008, 0.013], ["C", 0.1672, 0.1677, 0.0125], ["C", 0.3332, 0.5017, 0.0143], ["C", 0.4985, 0.833, 0.0133], ["C", 0.4978, 0.3327, 0.0132], ["C", 0.6659, 0.6683, 0.0131], ["C", 0.8322, 0.9995, 0.0148], ["C", 0.6664, 0.1657, 0.0134], ["C", 0.8325, 0.5002, 0.0147], ["C", 0.9994, 0.834, 0.0146], ["C", 0.0006, 0.3349, 0.0145], ["Si", 0.1669, 0.6667, 0.0561], ["Si", 0.333, 0.0005, 0.056], ["Si", 0.1671, 0.1667, 0.056], ["Si", 0.3334, 0.5007, 0.0567], ["Si", 0.4996, 0.8332, 0.0561], ["Si", 0.499, 0.3328, 0.0563], ["Si", 0.6665, 0.6672, 0.0563], ["Si", 0.8329, 0.9996, 0.0569], ["Si", 0.6664, 0.1661, 0.0563], ["Si", 0.8335, 0.5001, 0.0569], ["Si", 1.0, 0.8336, 0.0567], ["Si", 0.0002, 0.3338, 0.0569], ["C", 0.1667, 0.5, 0.0707], ["C", 0.3333, 0.8333, 0.0707], ["C", 0.1667, 1.0, 0.0707], ["C", 0.3333, 0.3333, 0.0707], ["C", 0.5, 0.6667, 0.0707], ["C", 0.5, 0.1667, 0.0707], ["C", 0.6667, 0.5, 0.0707], ["C", 0.8333, 0.8333, 0.0707], ["C", 0.6667, 1.0, 0.0707], ["C", 0.8333, 0.3333, 0.0707], ["C", 0.0, 0.6667, 0.0707], ["C", 0.0, 0.1667, 0.0707], ["Si", 0.1667, 0.5, 0.1133], ["Si", 0.3333, 0.8333, 0.1133], ["Si", 0.1667, 1.0, 0.1133], ["Si", 0.3333, 0.3333, 0.1133], ["Si", 0.5, 0.6667, 0.1133], ["Si", 0.5, 0.1667, 0.1133], ["Si", 0.6667, 0.5, 0.1133], ["Si", 0.8333, 0.8333, 0.1133], ["Si", 0.6667, 1.0, 0.1133], ["Si", 0.8333, 0.3333, 0.1133], ["Si", 0.0, 0.6667, 0.1133], ["Si", 0.0, 0.1667, 0.1133], ["C", 0.1667, 0.6667, 0.1275], ["C", 0.3333, 0.0, 0.1275], ["C", 0.1667, 0.1667, 0.1275], ["C", 0.3333, 0.5, 0.1275], ["C", 0.5, 0.8333, 0.1275], ["C", 0.5, 0.3333, 0.1275], ["C", 0.6667, 0.6667, 0.1275], ["C", 0.8333, 0.0, 0.1275], ["C", 0.6667, 0.1667, 0.1275], ["C", 0.8333, 0.5, 0.1275], ["C", 0.0, 0.8333, 0.1275], ["C", 0.0, 0.3333, 0.1275], ["Si", 0.1667, 0.6667, 0.17], ["Si", 0.3333, 0.0, 0.17], ["Si", 0.1667, 0.1667, 0.17], ["Si", 0.3333, 0.5, 0.17], ["Si", 0.5, 0.8333, 0.17], ["Si", 0.5, 0.3333, 0.17], ["Si", 0.6667, 0.6667, 0.17], ["Si", 0.8333, 0.0, 0.17], ["Si", 0.6667, 0.1667, 0.17], ["Si", 0.8333, 0.5, 0.17], ["Si", 0.0, 0.8333, 0.17], ["Si", 0.0, 0.3333, 0.17], ["C", 1.0, 0.5, 0.184], ["C", 0.1667, 0.8333, 0.184], ["C", 0.0, 0.0, 0.184], ["C", 0.1667, 0.3333, 0.184], ["C", 0.3333, 0.6667, 0.184], ["C", 0.3333, 0.1667, 0.184], ["C", 0.5, 0.5, 0.184], ["C", 0.6667, 0.8333, 0.184], ["C", 0.5, 1.0, 0.184], ["C", 0.6667, 0.3333, 0.184], ["C", 0.8333, 0.6667, 0.184], ["C", 0.8333, 0.1667, 0.184], ["Si", 1.0, 0.5, 0.2266], ["Si", 0.1667, 0.8333, 0.2266], ["Si", 0.0, 0.0, 0.2266], ["Si", 0.1667, 0.3333, 0.2266], ["Si", 0.3333, 0.6667, 0.2266], ["Si", 0.3333, 0.1667, 0.2266], ["Si", 0.5, 0.5, 0.2266], ["Si", 0.6667, 0.8333, 0.2266], ["Si", 0.5, 1.0, 0.2266], ["Si", 0.6667, 0.3333, 0.2266], ["Si", 0.8333, 0.6667, 0.2266], ["Si", 0.8333, 0.1667, 0.2266], ["C", 0.1667, 0.6667, 0.2408], ["C", 0.3333, 0.0, 0.2408], ["C", 0.1667, 0.1667, 0.2408], ["C", 0.3333, 0.5, 0.2408], ["C", 0.5, 0.8333, 0.2408], ["C", 0.5, 0.3333, 0.2408], ["C", 0.6667, 0.6667, 0.2408], ["C", 0.8333, 0.0, 0.2408], ["C", 0.6667, 0.1667, 0.2408], ["C", 0.8333, 0.5, 0.2408], ["C", 0.0, 0.8333, 0.2408], ["C", 0.0, 0.3333, 0.2408], ["H", 0.1667, 0.6667, 0.2648], ["H", 0.3333, 0.0, 0.2648], ["H", 0.1667, 0.1667, 0.2648], ["H", 0.3333, 0.5, 0.2648], ["H", 0.5, 0.8333, 0.2648], ["H", 0.5, 0.3333, 0.2648], ["H", 0.6667, 0.6667, 0.2648], ["H", 0.8333, 0.0, 0.2648], ["H", 0.6667, 0.1667, 0.2648], ["H", 0.8333, 0.5, 0.2648], ["H", 0.0, 0.8333, 0.2648], ["H", 0.0, 0.3333, 0.2648], ["O", 0.4828, 0.6945, 0.7028], ["O", 0.9726, 0.7949, 0.8624], ["N", 0.8594, 0.0925, 0.7777], ["Ta", 0.8201, 0.5959, 0.8729], ["Ta", 0.484, 0.2796, 0.6925], ["Ta", 0.8286, 0.8328, 0.6745], ["O", 0.8112, 0.5993, 0.8246], ["O", 0.5341, 0.9811, 0.7921], ["O", 0.465, 0.6614, 0.9056], ["O", 0.8083, 0.8633, 0.7153], ["O", 0.8698, 0.2593, 0.8185], ["N", 0.2909, 0.6811, 0.7685], ["O", 0.6638, 0.1027, 0.8505], ["O", 0.2628, 0.8298, 0.8761], ["N", 0.4065, 0.3968, 0.7076], ["O", 0.6879, 0.4689, 0.9061], ["Ta", 0.5234, 0.8847, 0.6848], ["Ta", 0.1707, 0.93, 0.8632], ["O", 0.98, 0.4814, 0.9624], ["O", 0.3379, 0.6605, 0.961], ["O", 0.1846, 0.3777, 0.7506], ["Ta", 0.7495, 0.7087, 0.8028], ["N", 0.98, 0.9826, 0.9615], ["Ta", 0.4606, 0.8574, 0.7555], ["O", 0.8656, 0.8716, 0.9118], ["Ta", 0.0327, 0.0709, 0.7884], ["O", 0.3308, 0.1688, 0.6531], ["O", 0.0036, 0.5074, 0.6565], ["Ta", 0.0231, 0.2956, 0.6829], ["O", 0.781, 0.3992, 0.8585], ["Ta", 0.2305, 0.2356, 0.7342], ["O", 0.7277, 0.6119, 0.7657], ["O", 0.1485, 0.8283, 0.9628], ["O", 0.0626, 0.1446, 0.8266], ["Ta", 0.5016, 0.6493, 0.8604], ["O", 0.5599, 0.6242, 0.8184], ["Ta", 0.8195, 0.9946, 0.935], ["O", 0.05, 0.5634, 0.8289], ["O", 0.9793, 0.1746, 0.9103], ["Ta", 0.6837, 0.1988, 0.887], ["O", 0.4986, 0.9921, 0.6531], ["O", 0.6986, 0.0238, 0.7012], ["La", 0.2837, 0.7448, 0.8254], ["O", 0.6869, 0.0388, 0.9088], ["O", 0.4897, 0.5046, 0.6517], ["Ta", 0.8701, 0.43, 0.8137], ["Ta", 0.8232, 0.0322, 0.7345], ["N", 0.6737, 0.8413, 0.6547], ["O", 0.026, 0.8471, 0.7019], ["Ta", 0.3537, 0.5027, 0.9328], ["O", 0.1688, 0.4669, 0.913], ["O", 0.6733, 0.3456, 0.964], ["O", 0.9154, 0.243, 0.7184], ["O", 0.3604, 0.6817, 0.6533], ["Ta", 0.369, 0.5272, 0.6812], ["O", 0.6221, 0.3207, 0.6568], ["N", 0.171, 0.8435, 0.6564], ["O", 0.852, 0.5566, 0.7123], ["O", 0.1898, 0.3751, 0.6508], ["O", 0.504, 0.8153, 0.8531], ["O", 0.3103, 0.5234, 0.85], ["O", 0.483, 0.503, 0.9632], ["N", 0.8617, 0.1682, 0.9625], ["Ta", 0.8089, 0.4941, 0.9385], ["Ta", 0.1357, 0.533, 0.7459], ["O", 0.2207, 0.927, 0.8243], ["O", 0.6175, 0.3146, 0.7242], ["O", 0.8484, 0.3428, 0.9138], ["La", 0.1511, 0.2919, 0.8681], ["O", 0.9427, 0.8698, 0.7914], ["O", 0.1816, 0.4746, 0.7004], ["N", 0.0002, 0.992, 0.6543], ["Ta", 0.7652, 0.4635, 0.7502], ["Ta", 0.9998, 0.3261, 0.9366], ["O", 0.2365, 0.1719, 0.7738], ["O", 0.1767, 0.9682, 0.9141], ["O", 0.952, 0.6519, 0.9091], ["N", 0.424, 0.9103, 0.7181], ["O", 0.8776, 0.1963, 0.6529], ["Ta", 0.1679, 0.0012, 0.6782], ["O", 0.1717, 0.3559, 0.9631], ["O", 0.7437, 0.8911, 0.8198], ["O", 0.6749, 0.8573, 0.962], ["Ta", 0.3408, 0.171, 0.916], ["O", 0.6952, 0.3583, 0.7876], ["N", 0.8442, 0.6721, 0.6566], ["Ta", 0.0059, 0.6653, 0.6841], ["O", 0.1149, 0.1924, 0.6942], ["O", 0.3385, 0.1702, 0.9598], ["La", 0.4094, 0.8613, 0.9216], ["O", 0.4894, 0.994, 0.9625], ["O", 0.1245, 0.6536, 0.7147], ["Ta", 0.7185, 0.0466, 0.8119], ["O", 0.6808, 0.6493, 0.8706], ["N", 0.3139, 0.1193, 0.7105], ["O", 0.2473, 0.134, 0.8718], ["N", 0.4997, 0.1533, 0.9004], ["O", 0.6392, 0.868, 0.7529], ["N", 0.9536, 0.4865, 0.7664], ["Ta", 0.9985, 0.8403, 0.9378], ["N", 0.8425, 0.663, 0.9616], ["O", 0.0256, 0.0739, 0.7411], ["N", 0.3485, 0.3519, 0.9086]]}, "structure_after_r2scan": {"lattice_angstrom": [[9.228, 5.328, 0.0], [-9.228, 5.328, 0.0], [0.0, 0.0, 44.449]], "sites_fractional": [["Si", 0.9995, 0.5037, 0.6172], ["Si", 0.1674, 0.8354, 0.6171], ["Si", 0.997, 0.0004, 0.6168], ["Si", 0.1691, 0.3367, 0.6145], ["Si", 0.3349, 0.6689, 0.6168], ["Si", 0.3337, 0.1678, 0.616], ["Si", 0.4975, 0.5003, 0.6158], ["Si", 0.6632, 0.8312, 0.6163], ["Si", 0.4998, 0.9987, 0.6169], ["Si", 0.6585, 0.3313, 0.6198], ["Si", 0.8334, 0.6672, 0.6176], ["Si", 0.8355, 0.1698, 0.6164], ["C", 0.1675, 0.6683, 0.6031], ["C", 0.3346, 0.0015, 0.6028], ["C", 0.1657, 0.1666, 0.6026], ["C", 0.3337, 0.503, 0.6016], ["C", 0.499, 0.8336, 0.602], ["C", 0.4981, 0.3341, 0.6025], ["C", 0.6662, 0.6656, 0.6026], ["C", 0.8314, 0.0009, 0.6026], ["C", 0.6664, 0.1685, 0.6043], ["C", 0.8291, 0.4975, 0.6042], ["C", 0.9998, 0.8345, 0.6026], ["C", 0.0011, 0.3372, 0.6025], ["Si", 0.1669, 0.667, 0.5603], ["Si", 0.3335, 1.0, 0.5601], ["Si", 0.1663, 0.166, 0.5599], ["Si", 0.3335, 0.5009, 0.5595], ["Si", 0.4997, 0.8332, 0.5598], ["Si", 0.5, 0.3335, 0.56], ["Si", 0.6668, 0.6662, 0.5601], ["Si", 0.8329, 0.9999, 0.56], ["Si", 0.6666, 0.1672, 0.5607], ["Si", 0.8319, 0.4991, 0.5608], ["Si", 0.9998, 0.8335, 0.5602], ["Si", 0.0001, 0.3344, 0.5599], ["C", 0.1667, 0.5, 0.5458], ["C", 0.3333, 0.8333, 0.5458], ["C", 0.1667, 1.0, 0.5458], ["C", 0.3333, 0.3333, 0.5458], ["C", 0.5, 0.6667, 0.5458], ["C", 0.5, 0.1667, 0.5458], ["C", 0.6667, 0.5, 0.5458], ["C", 0.8333, 0.8333, 0.5458], ["C", 0.6667, 1.0, 0.5458], ["C", 0.8333, 0.3333, 0.5458], ["C", 0.0, 0.6667, 0.5458], ["C", 0.0, 0.1667, 0.5458], ["Si", 0.1667, 0.5, 0.5032], ["Si", 0.3333, 0.8333, 0.5032], ["Si", 0.1667, 1.0, 0.5032], ["Si", 0.3333, 0.3333, 0.5032], ["Si", 0.5, 0.6667, 0.5032], ["Si", 0.5, 0.1667, 0.5032], ["Si", 0.6667, 0.5, 0.5032], ["Si", 0.8333, 0.8333, 0.5032], ["Si", 0.6667, 1.0, 0.5032], ["Si", 0.8333, 0.3333, 0.5032], ["Si", 0.0, 0.6667, 0.5032], ["Si", 0.0, 0.1667, 0.5032], ["C", 0.1667, 0.6667, 0.4891], ["C", 0.3333, 0.0, 0.4891], ["C", 0.1667, 0.1667, 0.4891], ["C", 0.3333, 0.5, 0.4891], ["C", 0.5, 0.8333, 0.4891], ["C", 0.5, 0.3333, 0.4891], ["C", 0.6667, 0.6667, 0.4891], ["C", 0.8333, 0.0, 0.4891], ["C", 0.6667, 0.1667, 0.4891], ["C", 0.8333, 0.5, 0.4891], ["C", 0.0, 0.8333, 0.4891], ["C", 0.0, 0.3333, 0.4891], ["Si", 0.1667, 0.6667, 0.4466], ["Si", 0.3333, 0.0, 0.4466], ["Si", 0.1667, 0.1667, 0.4466], ["Si", 0.3333, 0.5, 0.4466], ["Si", 0.5, 0.8333, 0.4466], ["Si", 0.5, 0.3333, 0.4466], ["Si", 0.6667, 0.6667, 0.4466], ["Si", 0.8333, 0.0, 0.4466], ["Si", 0.6667, 0.1667, 0.4466], ["Si", 0.8333, 0.5, 0.4466], ["Si", 0.0, 0.8333, 0.4466], ["Si", 0.0, 0.3333, 0.4466], ["C", 1.0, 0.5, 0.4326], ["C", 0.1667, 0.8333, 0.4326], ["C", 0.0, 0.0, 0.4326], ["C", 0.1667, 0.3333, 0.4326], ["C", 0.3333, 0.6667, 0.4326], ["C", 0.3333, 0.1667, 0.4326], ["C", 0.5, 0.5, 0.4326], ["C", 0.6667, 0.8333, 0.4326], ["C", 0.5, 1.0, 0.4326], ["C", 0.6667, 0.3333, 0.4326], ["C", 0.8333, 0.6667, 0.4326], ["C", 0.8333, 0.1667, 0.4326], ["Si", 1.0, 0.5, 0.39], ["Si", 0.1667, 0.8333, 0.39], ["Si", 0.0, 0.0, 0.39], ["Si", 0.1667, 0.3333, 0.39], ["Si", 0.3333, 0.6667, 0.39], ["Si", 0.3333, 0.1667, 0.39], ["Si", 0.5, 0.5, 0.39], ["Si", 0.6667, 0.8333, 0.39], ["Si", 0.5, 1.0, 0.39], ["Si", 0.6667, 0.3333, 0.39], ["Si", 0.8333, 0.6667, 0.39], ["Si", 0.8333, 0.1667, 0.39], ["C", 0.1667, 0.6667, 0.3758], ["C", 0.3333, 0.0, 0.3758], ["C", 0.1667, 0.1667, 0.3758], ["C", 0.3333, 0.5, 0.3758], ["C", 0.5, 0.8333, 0.3758], ["C", 0.5, 0.3333, 0.3758], ["C", 0.6667, 0.6667, 0.3758], ["C", 0.8333, 0.0, 0.3758], ["C", 0.6667, 0.1667, 0.3758], ["C", 0.8333, 0.5, 0.3758], ["C", 0.0, 0.8333, 0.3758], ["C", 0.0, 0.3333, 0.3758], ["H", 0.1667, 0.6667, 0.3517], ["H", 0.3333, 0.0, 0.3517], ["H", 0.1667, 0.1667, 0.3517], ["H", 0.3333, 0.5, 0.3517], ["H", 0.5, 0.8333, 0.3517], ["H", 0.5, 0.3333, 0.3517], ["H", 0.6667, 0.6667, 0.3517], ["H", 0.8333, 0.0, 0.3517], ["H", 0.6667, 0.1667, 0.3517], ["H", 0.8333, 0.5, 0.3517], ["H", 0.0, 0.8333, 0.3517], ["H", 0.0, 0.3333, 0.3517], ["Si", 0.9984, 0.4962, 0.0007], ["Si", 0.1645, 0.8305, 0.9999], ["Si", 0.9976, 0.9958, 0.0003], ["Si", 0.1703, 0.3354, 0.0008], ["Si", 0.3358, 0.6651, 0.998], ["Si", 0.333, 0.1635, 0.9975], ["Si", 0.4995, 0.5001, 0.9995], ["Si", 0.6671, 0.8354, 0.9996], ["Si", 0.4981, 0.9976, 0.999], ["Si", 0.6655, 0.3302, 0.0011], ["Si", 0.834, 0.6639, 0.0003], ["Si", 0.8378, 0.1643, 0.0005], ["C", 0.1675, 0.664, 0.0127], ["C", 0.332, 0.9988, 0.0134], ["C", 0.1674, 0.1656, 0.0126], ["C", 0.3351, 0.5007, 0.0143], ["C", 0.4993, 0.8315, 0.0134], ["C", 0.4982, 0.3314, 0.013], ["C", 0.6671, 0.6669, 0.0129], ["C", 0.833, 0.9974, 0.015], ["C", 0.6677, 0.1641, 0.0134], ["C", 0.8331, 0.4973, 0.0148], ["C", 0.9995, 0.8309, 0.0149], ["C", 0.0024, 0.3332, 0.0147], ["Si", 0.1671, 0.6661, 0.0561], ["Si", 0.3329, 0.0, 0.056], ["Si", 0.167, 0.1663, 0.056], ["Si", 0.3337, 0.5006, 0.0566], ["Si", 0.4996, 0.8327, 0.0561], ["Si", 0.499, 0.3326, 0.0561], ["Si", 0.6668, 0.667, 0.0562], ["Si", 0.833, 0.9992, 0.0569], ["Si", 0.6668, 0.1658, 0.0563], ["Si", 0.8336, 0.4997, 0.0569], ["Si", 0.9998, 0.8329, 0.0568], ["Si", 0.0004, 0.3335, 0.0569], ["C", 0.1667, 0.5, 0.0707], ["C", 0.3333, 0.8333, 0.0707], ["C", 0.1667, 1.0, 0.0707], ["C", 0.3333, 0.3333, 0.0707], ["C", 0.5, 0.6667, 0.0707], ["C", 0.5, 0.1667, 0.0707], ["C", 0.6667, 0.5, 0.0707], ["C", 0.8333, 0.8333, 0.0707], ["C", 0.6667, 1.0, 0.0707], ["C", 0.8333, 0.3333, 0.0707], ["C", 0.0, 0.6667, 0.0707], ["C", 0.0, 0.1667, 0.0707], ["Si", 0.1667, 0.5, 0.1133], ["Si", 0.3333, 0.8333, 0.1133], ["Si", 0.1667, 1.0, 0.1133], ["Si", 0.3333, 0.3333, 0.1133], ["Si", 0.5, 0.6667, 0.1133], ["Si", 0.5, 0.1667, 0.1133], ["Si", 0.6667, 0.5, 0.1133], ["Si", 0.8333, 0.8333, 0.1133], ["Si", 0.6667, 1.0, 0.1133], ["Si", 0.8333, 0.3333, 0.1133], ["Si", 0.0, 0.6667, 0.1133], ["Si", 0.0, 0.1667, 0.1133], ["C", 0.1667, 0.6667, 0.1275], ["C", 0.3333, 0.0, 0.1275], ["C", 0.1667, 0.1667, 0.1275], ["C", 0.3333, 0.5, 0.1275], ["C", 0.5, 0.8333, 0.1275], ["C", 0.5, 0.3333, 0.1275], ["C", 0.6667, 0.6667, 0.1275], ["C", 0.8333, 0.0, 0.1275], ["C", 0.6667, 0.1667, 0.1275], ["C", 0.8333, 0.5, 0.1275], ["C", 0.0, 0.8333, 0.1275], ["C", 0.0, 0.3333, 0.1275], ["Si", 0.1667, 0.6667, 0.17], ["Si", 0.3333, 0.0, 0.17], ["Si", 0.1667, 0.1667, 0.17], ["Si", 0.3333, 0.5, 0.17], ["Si", 0.5, 0.8333, 0.17], ["Si", 0.5, 0.3333, 0.17], ["Si", 0.6667, 0.6667, 0.17], ["Si", 0.8333, 0.0, 0.17], ["Si", 0.6667, 0.1667, 0.17], ["Si", 0.8333, 0.5, 0.17], ["Si", 0.0, 0.8333, 0.17], ["Si", 0.0, 0.3333, 0.17], ["C", 1.0, 0.5, 0.184], ["C", 0.1667, 0.8333, 0.184], ["C", 0.0, 0.0, 0.184], ["C", 0.1667, 0.3333, 0.184], ["C", 0.3333, 0.6667, 0.184], ["C", 0.3333, 0.1667, 0.184], ["C", 0.5, 0.5, 0.184], ["C", 0.6667, 0.8333, 0.184], ["C", 0.5, 1.0, 0.184], ["C", 0.6667, 0.3333, 0.184], ["C", 0.8333, 0.6667, 0.184], ["C", 0.8333, 0.1667, 0.184], ["Si", 1.0, 0.5, 0.2266], ["Si", 0.1667, 0.8333, 0.2266], ["Si", 0.0, 0.0, 0.2266], ["Si", 0.1667, 0.3333, 0.2266], ["Si", 0.3333, 0.6667, 0.2266], ["Si", 0.3333, 0.1667, 0.2266], ["Si", 0.5, 0.5, 0.2266], ["Si", 0.6667, 0.8333, 0.2266], ["Si", 0.5, 1.0, 0.2266], ["Si", 0.6667, 0.3333, 0.2266], ["Si", 0.8333, 0.6667, 0.2266], ["Si", 0.8333, 0.1667, 0.2266], ["C", 0.1667, 0.6667, 0.2408], ["C", 0.3333, 0.0, 0.2408], ["C", 0.1667, 0.1667, 0.2408], ["C", 0.3333, 0.5, 0.2408], ["C", 0.5, 0.8333, 0.2408], ["C", 0.5, 0.3333, 0.2408], ["C", 0.6667, 0.6667, 0.2408], ["C", 0.8333, 0.0, 0.2408], ["C", 0.6667, 0.1667, 0.2408], ["C", 0.8333, 0.5, 0.2408], ["C", 0.0, 0.8333, 0.2408], ["C", 0.0, 0.3333, 0.2408], ["H", 0.1667, 0.6667, 0.2648], ["H", 0.3333, 0.0, 0.2648], ["H", 0.1667, 0.1667, 0.2648], ["H", 0.3333, 0.5, 0.2648], ["H", 0.5, 0.8333, 0.2648], ["H", 0.5, 0.3333, 0.2648], ["H", 0.6667, 0.6667, 0.2648], ["H", 0.8333, 0.0, 0.2648], ["H", 0.6667, 0.1667, 0.2648], ["H", 0.8333, 0.5, 0.2648], ["H", 0.0, 0.8333, 0.2648], ["H", 0.0, 0.3333, 0.2648], ["O", 0.4406, 0.667, 0.7066], ["O", 0.9768, 0.7719, 0.8619], ["N", 0.8335, 0.0249, 0.7818], ["Ta", 0.819, 0.5738, 0.8719], ["Ta", 0.4849, 0.2746, 0.6912], ["Ta", 0.8184, 0.8275, 0.6753], ["O", 0.8144, 0.5744, 0.8244], ["O", 0.5224, 0.9329, 0.79], ["O", 0.4788, 0.6648, 0.9026], ["O", 0.8197, 0.8278, 0.7179], ["O", 0.8144, 0.2066, 0.8122], ["N", 0.2745, 0.6505, 0.7672], ["O", 0.6628, 0.0844, 0.8544], ["O", 0.2605, 0.8079, 0.8764], ["N", 0.3984, 0.3827, 0.7082], ["O", 0.6922, 0.43, 0.9042], ["Ta", 0.505, 0.8599, 0.6841], ["Ta", 0.1732, 0.9137, 0.8646], ["O", 0.9808, 0.4744, 0.9625], ["O", 0.3432, 0.66, 0.9607], ["O", 0.1835, 0.3547, 0.7512], ["Ta", 0.7593, 0.6919, 0.8033], ["N", 0.9802, 0.9732, 0.9618], ["Ta", 0.4539, 0.8125, 0.7525], ["O", 0.8671, 0.8662, 0.9117], ["Ta", 0.0276, 0.0462, 0.7921], ["O", 0.331, 0.1642, 0.6536], ["O", 0.003, 0.5213, 0.6542], ["Ta", 0.009, 0.225, 0.6817], ["O", 0.7821, 0.3755, 0.8568], ["Ta", 0.2339, 0.2136, 0.7383], ["O", 0.7447, 0.6133, 0.765], ["O", 0.1477, 0.8229, 0.9633], ["O", 0.0562, 0.1445, 0.8276], ["Ta", 0.5242, 0.6621, 0.8558], ["O", 0.5638, 0.5973, 0.8172], ["Ta", 0.8213, 0.9903, 0.9348], ["O", 0.0427, 0.5074, 0.8244], ["O", 0.9909, 0.1697, 0.9108], ["Ta", 0.6854, 0.1986, 0.8881], ["O", 0.4979, 0.9853, 0.6538], ["O", 0.6905, 0.9668, 0.703], ["La", 0.263, 0.718, 0.8228], ["O", 0.692, 0.0371, 0.9108], ["O", 0.4786, 0.4946, 0.6528], ["Ta", 0.852, 0.3934, 0.8107], ["Ta", 0.8139, 0.9829, 0.7377], ["N", 0.6601, 0.8239, 0.6549], ["O", 0.0491, 0.8449, 0.7049], ["Ta", 0.3679, 0.5088, 0.9308], ["O", 0.1797, 0.4663, 0.9124], ["O", 0.6725, 0.34, 0.9641], ["O", 0.909, 0.1835, 0.7179], ["O", 0.351, 0.6707, 0.6543], ["Ta", 0.3472, 0.4995, 0.6823], ["O", 0.6249, 0.3197, 0.6562], ["N", 0.1642, 0.8402, 0.6558], ["O", 0.8563, 0.5603, 0.7112], ["O", 0.1795, 0.3453, 0.6517], ["O", 0.5055, 0.819, 0.8434], ["O", 0.3322, 0.5305, 0.85], ["O", 0.49, 0.5069, 0.9628], ["N", 0.8714, 0.1657, 0.9627], ["Ta", 0.8146, 0.4823, 0.9387], ["Ta", 0.1259, 0.5027, 0.7434], ["O", 0.2268, 0.9163, 0.8256], ["O", 0.6223, 0.3112, 0.7222], ["O", 0.8594, 0.3347, 0.9139], ["La", 0.1674, 0.2934, 0.8681], ["O", 0.9592, 0.8501, 0.799], ["O", 0.1468, 0.4203, 0.6994], ["N", 0.9906, 0.0045, 0.6569], ["Ta", 0.7679, 0.4578, 0.7475], ["Ta", 0.0119, 0.3206, 0.9367], ["O", 0.2378, 0.1544, 0.7779], ["O", 0.1786, 0.952, 0.9142], ["O", 0.9446, 0.6399, 0.9093], ["N", 0.4266, 0.9014, 0.7185], ["O", 0.8613, 0.1877, 0.6532], ["Ta", 0.1739, 0.9996, 0.6811], ["O", 0.1799, 0.3566, 0.9633], ["O", 0.7434, 0.8544, 0.8284], ["O", 0.6765, 0.8567, 0.9621], ["Ta", 0.3391, 0.1605, 0.9163], ["O", 0.6883, 0.3566, 0.7854], ["N", 0.8457, 0.6822, 0.6567], ["Ta", 0.016, 0.6641, 0.6833], ["O", 0.1277, 0.1544, 0.6984], ["O", 0.3348, 0.1628, 0.9601], ["La", 0.4142, 0.8601, 0.9224], ["O", 0.4894, 0.992, 0.963], ["O", 0.1268, 0.6307, 0.7122], ["Ta", 0.6846, 0.9919, 0.8169], ["O", 0.6775, 0.6225, 0.871], ["N", 0.3299, 0.11, 0.7116], ["O", 0.2444, 0.1208, 0.8732], ["N", 0.4952, 0.1364, 0.9019], ["O", 0.628, 0.812, 0.7537], ["N", 0.9434, 0.4555, 0.7632], ["Ta", 0.9964, 0.8317, 0.938], ["N", 0.8441, 0.6531, 0.9614], ["O", 0.027, 0.0515, 0.746], ["N", 0.3551, 0.3476, 0.9096]]}, "definitions": "The barrier for holes is the channel's valence edge less the insulator's, and that for electrons is the insulator's conduction edge less the channel's. By our own rule, the glass's valence edge passes over one filled level for every 20 anions, which in oxides usually puts it 0.2 to 0.7 eV under the highest, and with nitrogen can put it further. Its conduction edge passes over up to as many empty levels that are spread over fewer than ten atoms.", "run_times": ["r²SCAN and HSE06 on the channel's crystal (8 atoms): 8 s on 16 vCPUs (Intel Xeon).", "melt, quench and vibrations of the glass with PET-MAD, 6 runs (99 atoms): 1,148 to 2,768 s each on 4 vCPUs (AMD EPYC, Intel Xeon).", "r²SCAN relaxation of the glass in the DFT code, 6 runs (99 atoms): 206 to 653 s each on 16 vCPUs (AMD EPYC, Intel Xeon).", "levels of the glass in the DFT code, once with HSE06 and twice with dielectric-dependent PBE0, 6 runs (99 atoms): 255 to 843 s each on 16 vCPUs (AMD EPYC).", "melt and quench of the insulator on the channel with PET-MAD, 10 runs (271 atoms): 678 to 1,965 s each on 16 vCPUs (AMD EPYC, Intel Xeon).", "r²SCAN relaxation of the stack in the DFT code, 10 runs (367 atoms): 216 to 543 s each on 16 vCPUs (AMD EPYC, Intel Xeon)."]}